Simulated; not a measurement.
{"formula": "BaRh2Ga5", "space_group": "Immm", "property": "plasma frequency and Fermi velocity", "method": {"name": "r²SCAN", "program": "The DFT code and BoltzTraP2 26.3.1", "known_error": "In our tests on 28 metals, its plasma frequencies missed the measured ones by 13% in the median and were mostly too high, most of all in the magnets Fe and FeSn, at 1.7 and 2.6 times the measured."}, "notes": ["BoltzTraP2 interpolated the bands from 244 irreducible k-points. The sums over the Fermi surface are at 300 K, without spin–orbit coupling. The plasma frequency is Drude's, unscreened. All electrons are taken to have one mean free path λ, which isn't calculated. Correlations that make electrons heavier are left out."], "structure": {"cell": {"a": 4.202, "b": 7.107, "c": 10.602}, "sites": [["Ba", "2a", 0, 0, 0], ["Rh", "4j", 0.5, 0, 0.2781], ["Ga", "2d", 0.5, 0, 0.5], ["Ga", "8l", 0, 0.1926, 0.3349]], "relaxed_in": "r²SCAN", "starting_structure": "a calculated one from the Alexandria database"}, "values": {"plasma_frequency_eV": 4.48, "rms_fermi_velocity_1e5_m_per_s": 6.02, "resistivity_times_mean_free_path_1e-16_ohm_m2": 15.2, "lowest_plasma_frequency_eV": 3.69, "highest_plasma_frequency_eV": 5.58, "resistivity_times_mean_free_path_along_best_axis_1e-16_ohm_m2": 10.1, "resistivity_times_mean_free_path_along_worst_axis_1e-16_ohm_m2": 22.0}, "ground_state": {"method": "r²SCAN", "program": "dft", "energy_above_hull_meV_per_atom": 35, "magnetic_order": "none"}, "notes_on_the_results": {"notes": ["The plasma frequency is 5.58 eV along a, 3.92 along c and 3.69 along b, with a root mean square of 4.48. On their own k-mesh, these sums have 0.42 states per eV and atom at the Fermi level.", "The resistivity times λ is 10.1 × 10⁻¹⁶ Ω m² along a, 19.0 along c and 22.0 along b, with a harmonic mean of 15.2."]}, "run_times": {"this_property": ["r²SCAN single point with band energies (8 atoms, 300 k-points, bands at 98 k-points): 16 s on 4 vCPUs (AMD EPYC).", "r²SCAN single point with band energies, 2 runs (8 atoms, 300 k-points): 12 s (bands at 244 k-points) and 16 s (bands at 320 k-points) on 16 vCPUs (AMD EPYC).", "BoltzTraP2, band interpolation and Boltzmann transport, 2 runs (8 atoms, 6 bands): 6 s (98 irreducible k-points) and 6 s (244 irreducible k-points) on 4 vCPUs (AMD EPYC).", "Together these used 9.3 vCPU-minutes."]}}